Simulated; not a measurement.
{"formula": "LaPdGeP", "space_group": "P4/nmm", "property": "Bader charges", "method": {"name": "r²SCAN, with Bader's analysis of the density", "program": "our DFT code", "known_error": "In our tests on over 100 crystals, our DFT code's and VASP's mean charges of an element differed by 0.01 e in the median, and by about 0.3 e at most, in perchlorates, where our DFT code's match a calculation with all the electrons."}, "notes": ["A Bader charge is not an oxidation state: in a salt it's usually smaller, and in an alloy it also counts how the atoms share the space.", "Our own script averages the atoms' charges, and gives any maximum of the density on a bond between two like atoms of a non-metal or metalloid to those atoms.", "Electrons between the atoms, as in an electride, count as an atom's unless the density has a maximum there."], "structure": {"origin_choice": 2, "cell": {"a": 4.221, "c": 9.65}, "sites": [["La", "2c", 0.25, 0.25, 0.3139], ["Pd", "2a", 0.75, 0.25, 0], ["Ge", "2c", 0.25, 0.25, 0.8628], ["P", "2c", 0.25, 0.25, 0.6241]], "relaxed_in": "r²SCAN", "starting_structure": "a calculated one from the Alexandria database"}, "values": {"mean_charges_e": {"La": 1.7, "Pd": -0.5, "Ge": 0.17, "P": -1.37}, "mean_basin_volumes_Å3": {"La": 21.9, "Pd": 20.0, "Ge": 16.6, "P": 27.4}}, "ground_state": {"method": "r²SCAN", "program": "our DFT code", "energy_above_hull_meV_per_atom": 47, "magnetic_order": "none"}, "run_times": {"this_property": ["Our DFT code, r²SCAN single point with Bader charges (8 atoms, 576 k-points): 27 s on 4 vCPUs (AMD EPYC)."]}}